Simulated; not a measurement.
{"formula": "SrPd9Sb2", "space_group": "I4_1/amd", "property": "relaxed structure and formation energy", "method": {"name": "r²SCAN", "program": "dft", "known_error": "On alloys and other crystals with few anions or none in our tests, it missed measured formation enthalpies by 0.05 eV per atom and volumes by 1.5% on average. Its competing phases and elements may have used any of our builds. Put on one zero, their energies agreed within 0.13 meV per atom in nine of ten, but about one magnetic run in fifty ended in another state."}, "notes": ["A learned potential took the relaxation's first steps, and DFT finished it. No distortion of lower symmetry was looked for, except any that an order of spins or orbitals brings, so the crystal may be unstable against one.", "The values with spin–orbit coupling rest on a further run, with no atom moved. All the others leave it out.", "The hull is built from a list of measured and predicted phases of these elements, in the same method. Most of those were relaxed by a learned potential and then loosely by DFT, which in a few left the potential's cell as it was.", "In our tests the cohesive energies of 22 transition metals missed by 0.4 eV per atom on average, and a compound carries its elements' errors in proportion.", "The states at the Fermi level are averaged over about 0.1 eV.", "A label such as Pd1 counts that element's sites, in the structure's order.", "The formation energy is relative to fcc Sr (ferromagnetic in r²SCAN, unlike the real metal; the moments lower that metal by about 8 meV per Sr atom), fcc Pd (ferromagnetic in r²SCAN, unlike the real metal; the moments lower that metal by about 10 meV per Pd atom) and rhombohedral Sb.", "Our list of phases has no other structure of this formula, so none was compared."], "structure": {"origin_choice": 2, "cell": {"a": 11.13, "c": 6.966}, "sites": [["Sr", "4a", 0, 0.75, 0.125], ["Pd", "4b", 0, 0.25, 0.375], ["Pd", "32i", 0.1232, 0.0474, 0.1809], ["Sb", "8d", 0, 0, 0.5]], "relaxed_in": "r²SCAN", "before_relaxation": {"source": "a guess, made by putting other elements into another crystal's structure, and relaxing or resizing it with learned potentials", "space_group": "I4_1/amd", "origin_choice": 2, "cell": {"a": 11.079, "c": 7.031}, "sites": [["Sr", "4a", 0, 0.75, 0.125], ["Pd", "4b", 0, 0.25, 0.375], ["Pd", "32i", 0.1233, 0.0477, 0.1794], ["Sb", "8d", 0, 0, 0.5]]}}, "values": {"formation_energy_eV_per_atom": -0.468, "energy_above_hull_meV_per_atom": 6, "cohesive_energy_eV_per_atom": 4.12, "band_gap_eV": 0.0, "states_at_fermi_level_per_eV_per_atom": 0.42, "unenhanced_sommerfeld_coefficient_mJ_per_K2_per_mol_of_atoms": 0.98, "density_g_per_cm3": 9.92, "volume_Å3_per_atom": 17.98, "magnetic_order": "none", "formation_energy_with_spin_orbit_eV_per_atom": -0.461, "band_gap_with_spin_orbit_eV": 0.0, "states_at_fermi_level_with_spin_orbit_per_eV_per_atom": 0.42, "dimensions_of_bonding": 3, "is_polar": false, "nearest_neighbours_Å": {"Pd–Sb": 2.66, "Sr–Pd": 3.39}, "neighbours": {"Sr": "18 Pd (8 at 3.39, 2 at 3.48 and 8 at 3.60 Å) and 4 Sb at 3.82 Å", "Pd1": "4 Sb at 2.92 Å, 8 Pd at 2.97 Å and 2 Sr at 3.48 Å", "Pd2": "2 Sb at 2.66 and 2.70 Å, 8 Pd at 2.73 to 2.98 Å and 2 Sr at 3.39 and 3.60 Å", "Sb": "10 Pd (4 at 2.66, 4 at 2.70 and 2 at 2.92 Å) and 2 Sr at 3.82 Å"}, "lowest_mixture_of_other_formulas": [{"formula": "Pd5Sb", "space_group": "C2/m", "share_of_atoms": 0.481, "formation_energy_eV_per_atom": -0.315, "structure_is_by_analogy": true}, {"formula": "Sr2Pd9Sb3", "space_group": "Cmcm", "share_of_atoms": 0.404, "formation_energy_eV_per_atom": -0.657, "structure_is_by_analogy": true}, {"formula": "Sr2Pd7", "space_group": "R-3m", "share_of_atoms": 0.115, "formation_energy_eV_per_atom": -0.489, "structure_is_from": "Alexandria"}], "energy_above_that_mixture_meV_per_atom": 6}, "notes_on_the_results": {"notes": ["The relaxed crystal is itself among the listed phases, one built by analogy with a form of SrPd₉Ge₂.", "No lower state came from starting with parallel spins."]}, "run_times": {"relaxation_and_ground_state": ["The learned potential PET-MAD, first guess at the structure, which DFT may not use (24 atoms): 17 s on 4 vCPUs (AMD EPYC).", "r²SCAN single point, 2 runs (24 atoms): 46 s (96 k-points, light settings) and 50 s (24 k-points, spin-polarised) on 4 vCPUs (Intel Xeon).", "r²SCAN single point, 3 runs (24 atoms): from 10 s (96 k-points, spin-polarised, light settings) to 31 s (256 k-points) on 16 vCPUs, summing to 67 s.", "r²SCAN relaxation, 2 runs (24 atoms): 24 s (96 k-points, 5 steps) and 37 s (256 k-points, 4 steps) on 16 vCPUs (Intel Xeon).", "r²SCAN single point with band energies (24 atoms, 108 k-points, bands at 72 k-points): 31 s on 16 vCPUs (Intel Xeon).", "r²SCAN single point with density of states (24 atoms, 45 k-points, 360-point k-mesh for the density of states): 20 s on 16 vCPUs (Intel Xeon).", "r²SCAN+SOC single point with density of states (24 atoms, 45 k-points, 360-point k-mesh for the density of states): 84 s on 16 vCPUs (Intel Xeon).", "Together these used 78 vCPU-minutes."]}}